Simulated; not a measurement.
{"formula": "Y5PdS4", "space_group": "C2/m", "property": "Bader charges", "method": {"name": "r²SCAN, with Bader's analysis of the density", "program": "our DFT code", "known_error": "In our tests on over 100 crystals, our DFT code's and VASP's mean charges of an element differed by 0.01 e in the median, and by about 0.3 e at most, in perchlorates, where our DFT code's match a calculation with all the electrons."}, "notes": ["A Bader charge is not an oxidation state: in a salt it's usually smaller, and in an alloy it also counts how the atoms share the space.", "Our own script averages the atoms' charges, and gives any maximum of the density on a bond between two like atoms of a non-metal or metalloid to those atoms.", "Electrons between the atoms, as in an electride, count as an atom's unless the density has a maximum there."], "values": {"mean_charges_e": {"Y": 1.75, "Pd": -2.1, "S": -1.66}, "mean_basin_volumes_Å3": {"Y": 15.4, "Pd": 32.2, "S": 27.3}}, "structure": {"cell": {"a": 13.236, "b": 3.896, "c": 9.766, "beta": 119.84}, "sites": [["Y", "2a", 0, 0, 0], ["Y", "4i", 0.201, 0, 0.8031], ["Y", "4i", 0.4004, 0, 0.6008], ["Pd", "2c", 0, 0, 0.5], ["S", "4i", 0.199, 0, 0.2968], ["S", "4i", 0.3989, 0, 0.0948]], "relaxed_in": "r²SCAN", "starting_structure": "a calculated one from the Alexandria database"}, "ground_state": {"method": "r²SCAN", "program": "our DFT code", "energy_above_hull_meV_per_atom": 22, "magnetic_order": "none"}, "run_times": {"this_property": ["Our DFT code, r²SCAN single point with Bader charges (10 atoms, 432 k-points): 11 s on 16 vCPUs (AMD EPYC)."]}}